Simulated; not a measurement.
{"series": "The ions of FeH(CO)ₙ, in the gas", "what_changes": "the number of CO ligands, n", "about": "These values are gathered from the members' own records, and the series may have further members that aren't given here. A pair of members is compared in the methods that have both. The methods disagree on it if two put it in opposite orders, each by more than any stated margin, and it's otherwise too close to tell if one is within that margin. Signs are counted likewise. A percentage is null where the mean size is within the margin. Agreement between methods doesn't show that they're right.", "quantities": [{"quantity": "the vertical ionisation energy, in eV", "methods_and_checks": ["Single points in PySCF, in a triple-zeta basis with diffuse functions (quadruple zeta for CCSD(T)), on ωB97X-D3(BJ) structures, with a shared spin–orbit shift and, unless the value is vertical, zero-point energy. A member may never have been made. The check that follows covers only the members that are marked as within it. On 24 measured vertical ionisation energies of transition metals' compounds (d⁰ and d¹⁰ halides and oxides, metallocenes and two carbonyls), ωB97M-V is off by a mean of 0.22 eV (2.3%), which passes the limit of 5% that was set beforehand, as do its trends."], "members": [{"member": "FeH", "note": "In the reference determinant of CCSD(T), FeH is a mixture of spins (⟨S²⟩ is 4.38, against 3.75 for a pure quartet), which makes CCSD(T) and B2GP-PLYP-D3(BJ) less sure.", "ωB97M-V": 7.61, "PBE0-D3(BJ)": 7.46, "r²SCAN-D4": 7.68, "B2GP-PLYP-D3(BJ)": 7.19, "CCSD(T)": 7.39}, {"member": "FeH(CO)", "note": "In the reference determinant of B2GP-PLYP-D3(BJ), FeH(CO) is a mixture of spins (⟨S²⟩ is 4.07, against 3.75 for a pure quartet), which makes B2GP-PLYP-D3(BJ) less sure.", "ωB97M-V": 8.49, "PBE0-D3(BJ)": 8.54, "r²SCAN-D4": 8.85, "B2GP-PLYP-D3(BJ)": 8.68, "CCSD(T)": 8.4}, {"member": "FeH(CO)2", "note": "The methods disagree on the spin of FeH(CO)2: the doublet is lower in r²SCAN-D4 and B2GP-PLYP-D3(BJ), by up to 0.33 eV. The relaxed FeH(CO)2 is taken as the quartet in every method. In the reference determinant of B2GP-PLYP-D3(BJ), FeH(CO)2 is a mixture of spins (⟨S²⟩ is 4.09, against 3.75 for a pure quartet), which makes B2GP-PLYP-D3(BJ) less sure.", "ωB97M-V": 7.89, "PBE0-D3(BJ)": 8.01, "r²SCAN-D4": 8.23, "B2GP-PLYP-D3(BJ)": 7.89, "CCSD(T)": 7.81}, {"member": "FeH(CO)3", "ωB97M-V": 7.92, "PBE0-D3(BJ)": 8.07, "r²SCAN-D4": 8.53, "B2GP-PLYP-D3(BJ)": 8.56, "CCSD(T)": 8.14}, {"member": "FeH(CO)4", "note": "ωB97M-V lies 0.33 eV outside the other functionals' range for this value, so the main value is unsure. In smaller compounds of transition metals where it did so, CCSD(T) usually lay towards the others.", "ωB97M-V": 8.06, "PBE0-D3(BJ)": 8.39, "r²SCAN-D4": 8.61, "B2GP-PLYP-D3(BJ)": 9.16}], "agreement": {"margin": 0.05, "all methods": {"on_each_member's_sign": {"agree": 5, "disagree": 0}, "on_each_pair's_order": {"agree": 8, "disagree": 1, "too_close_to_tell": 1}}, "PBE0-D3(BJ) against ωB97M-V": {"on_each_member's_sign": {"agree": 5, "disagree": 0}, "on_each_pair's_order": {"agree": 9, "disagree": 0, "too_close_to_tell": 1}, "mean_difference": 0.1, "mean_absolute_difference_as_percent_of_the_mean_size": 2.0, "mean_absolute_difference_in_changes_between_members_as_percent_of_their_mean_size": 54.9}, "r²SCAN-D4 against ωB97M-V": {"on_each_member's_sign": {"agree": 5, "disagree": 0}, "on_each_pair's_order": {"agree": 9, "disagree": 0, "too_close_to_tell": 1}, "mean_difference": 0.386, "mean_absolute_difference_as_percent_of_the_mean_size": 4.8, "mean_absolute_difference_in_changes_between_members_as_percent_of_their_mean_size": 66.8}, "B2GP-PLYP-D3(BJ) against ωB97M-V": {"on_each_member's_sign": {"agree": 5, "disagree": 0}, "on_each_pair's_order": {"agree": 8, "disagree": 1, "too_close_to_tell": 1}, "mean_difference": 0.302, "mean_absolute_difference_as_percent_of_the_mean_size": 5.9, "mean_absolute_difference_in_changes_between_members_as_percent_of_their_mean_size": 190.7}, "CCSD(T) against ωB97M-V": {"on_each_member's_sign": {"agree": 4, "disagree": 0}, "on_each_pair's_order": {"agree": 5, "disagree": 0, "too_close_to_tell": 1}, "mean_difference": -0.0425, "mean_absolute_difference_as_percent_of_the_mean_size": 1.9, "mean_absolute_difference_in_changes_between_members_as_percent_of_their_mean_size": 49.8}}}, {"quantity": "the adiabatic ionisation energy, in eV", "methods_and_checks": ["Single points in PySCF, in a triple-zeta basis with diffuse functions (quadruple zeta for CCSD(T)), on ωB97X-D3(BJ) structures, with a shared spin–orbit shift and, unless the value is vertical, zero-point energy. A member may never have been made. Each ion has the lowest form that any start reached. Other isomers weren't searched for, and may lie lower. The check that follows covers only the members that are marked as within it. On 23 measured adiabatic ionisation energies of transition metals' compounds (small oxides, carbonyls, Cp compounds and three monofluorides), ωB97M-V is off by a mean of 0.22 eV (2.9%), which passes the limit of 5% that was set beforehand, as do its trends."], "members": [{"member": "FeH", "note": "In the reference determinant of CCSD(T), FeH is a mixture of spins (⟨S²⟩ is 4.38, against 3.75 for a pure quartet), which makes CCSD(T) and B2GP-PLYP-D3(BJ) less sure.", "ωB97M-V": 7.62, "PBE0-D3(BJ)": 7.47, "r²SCAN-D4": 7.69, "B2GP-PLYP-D3(BJ)": 7.2, "CCSD(T)": 7.4}, {"member": "FeH(CO)", "note": "In the reference determinant of B2GP-PLYP-D3(BJ), FeH(CO) is a mixture of spins (⟨S²⟩ is 4.07, against 3.75 for a pure quartet), which makes B2GP-PLYP-D3(BJ) less sure.", "ωB97M-V": 7.65, "PBE0-D3(BJ)": 7.89, "r²SCAN-D4": 8.33, "B2GP-PLYP-D3(BJ)": 8.0, "CCSD(T)": 7.78}, {"member": "FeH(CO)2", "note": "The methods disagree on the spin of FeH(CO)2: the doublet is lower in r²SCAN-D4 and B2GP-PLYP-D3(BJ), by up to 0.33 eV. The relaxed FeH(CO)2 is taken as the quartet in every method. In the reference determinant of B2GP-PLYP-D3(BJ), FeH(CO)2 is a mixture of spins (⟨S²⟩ is 4.09, against 3.75 for a pure quartet), which makes B2GP-PLYP-D3(BJ) less sure. Its own record has more doubts.", "ωB97M-V": 7.32, "PBE0-D3(BJ)": 7.45, "r²SCAN-D4": 7.54, "B2GP-PLYP-D3(BJ)": 7.17, "CCSD(T)": 7.27}, {"member": "FeH(CO)3", "note": "ωB97M-V is 0.42 eV from CCSD(T) for this value, so the main value is unsure. CCSD(T) is unsure, since its triples move it by 0.75 eV for this value.", "ωB97M-V": 7.45, "PBE0-D3(BJ)": 7.76, "r²SCAN-D4": 8.35, "B2GP-PLYP-D3(BJ)": 8.37, "CCSD(T)": 7.87}, {"member": "FeH(CO)4", "note": "ωB97M-V lies 0.42 eV outside the other functionals' range for this value, so the main value is unsure. In smaller compounds of transition metals where it did so, CCSD(T) usually lay towards the others.", "ωB97M-V": 7.69, "PBE0-D3(BJ)": 8.1, "r²SCAN-D4": 8.42, "B2GP-PLYP-D3(BJ)": 9.0}], "agreement": {"margin": 0.05, "all methods": {"on_each_member's_sign": {"agree": 5, "disagree": 0}, "on_each_pair's_order": {"agree": 5, "disagree": 2, "too_close_to_tell": 3}}, "PBE0-D3(BJ) against ωB97M-V": {"on_each_member's_sign": {"agree": 5, "disagree": 0}, "on_each_pair's_order": {"agree": 6, "disagree": 1, "too_close_to_tell": 3}, "mean_difference": 0.188, "mean_absolute_difference_as_percent_of_the_mean_size": 3.3, "mean_absolute_difference_in_changes_between_members_as_percent_of_their_mean_size": 138.3}, "r²SCAN-D4 against ωB97M-V": {"on_each_member's_sign": {"agree": 5, "disagree": 0}, "on_each_pair's_order": {"agree": 6, "disagree": 1, "too_close_to_tell": 3}, "mean_difference": 0.52, "mean_absolute_difference_as_percent_of_the_mean_size": 6.9, "mean_absolute_difference_in_changes_between_members_as_percent_of_their_mean_size": 230.9}, "B2GP-PLYP-D3(BJ) against ωB97M-V": {"on_each_member's_sign": {"agree": 5, "disagree": 0}, "on_each_pair's_order": {"agree": 5, "disagree": 2, "too_close_to_tell": 3}, "mean_difference": 0.402, "mean_absolute_difference_as_percent_of_the_mean_size": 8.3, "mean_absolute_difference_in_changes_between_members_as_percent_of_their_mean_size": 481.9}, "CCSD(T) against ωB97M-V": {"on_each_member's_sign": {"agree": 4, "disagree": 0}, "on_each_pair's_order": {"agree": 3, "disagree": 2, "too_close_to_tell": 1}, "mean_difference": 0.07, "mean_absolute_difference_as_percent_of_the_mean_size": 2.7, "mean_absolute_difference_in_changes_between_members_as_percent_of_their_mean_size": 181.0}}}, {"quantity": "the adiabatic electron affinity, in eV", "methods_and_checks": ["Single points in PySCF, in a triple-zeta basis with diffuse functions (quadruple zeta for CCSD(T)), on ωB97X-D3(BJ) structures, with a shared spin–orbit shift and, unless the value is vertical, zero-point energy. A member may never have been made. Each ion has the lowest form that any start reached. Other isomers weren't searched for, and may lie lower. The check that follows covers only the members that are marked as within it. On 36 measured adiabatic electron affinities of transition metals' compounds (mostly oxides and carbonyls, with only two halides), ωB97M-V is off by a mean of 0.20 eV (9.8%), which passes the limit of 12% that was set beforehand, as do its trends."], "members": [{"member": "FeH", "note": "It's within the check. In the reference determinant of CCSD(T), FeH is a mixture of spins (⟨S²⟩ is 4.38, against 3.75 for a pure quartet), which makes CCSD(T) and B2GP-PLYP-D3(BJ) less sure.", "ωB97M-V": 0.69, "PBE0-D3(BJ)": 0.82, "r²SCAN-D4": 0.92, "B2GP-PLYP-D3(BJ)": 0.86, "CCSD(T)": 0.93}, {"member": "FeH(CO)", "note": "In the reference determinant of B2GP-PLYP-D3(BJ), FeH(CO) is a mixture of spins (⟨S²⟩ is 4.07, against 3.75 for a pure quartet), which makes B2GP-PLYP-D3(BJ) less sure. In ωB97M-V, FeH(CO)⁻ is a mixture of spins (⟨S²⟩ is 2.57, against 2.00 for a pure triplet), and no energy is corrected for that.", "ωB97M-V": 0.84, "PBE0-D3(BJ)": 0.8, "r²SCAN-D4": 0.89, "B2GP-PLYP-D3(BJ)": 0.23, "CCSD(T)": 1.07}, {"member": "FeH(CO)2", "note": "The methods disagree on the spin of FeH(CO)2: the doublet is lower in r²SCAN-D4 and B2GP-PLYP-D3(BJ), by up to 0.33 eV. The relaxed FeH(CO)2 is taken as the quartet in every method. ωB97M-V is 0.38 eV from CCSD(T) for this value, so the main value is unsure. Its own record has more doubts.", "ωB97M-V": 1.48, "PBE0-D3(BJ)": 1.71, "r²SCAN-D4": 2.19, "B2GP-PLYP-D3(BJ)": 1.61, "CCSD(T)": 1.87}, {"member": "FeH(CO)3", "note": "The methods disagree on the spin of FeH(CO)3⁻: the singlet is lower in B2GP-PLYP-D3(BJ), by up to 0.49 eV. The relaxed FeH(CO)3⁻ is taken as the triplet in every method. The double hybrid lies 0.78 eV outside the other functionals' range for this value. Either side may be wrong, as where one determinant describes a species badly. Its own record has more doubts.", "ωB97M-V": 1.53, "PBE0-D3(BJ)": 1.7, "r²SCAN-D4": 1.93, "B2GP-PLYP-D3(BJ)": 0.75, "CCSD(T)": 1.74}, {"member": "FeH(CO)4", "note": "The double hybrid lies 1.24 eV outside the other functionals' range for this value. Either side may be wrong, as where one determinant describes a species badly.", "ωB97M-V": 2.22, "PBE0-D3(BJ)": 2.47, "r²SCAN-D4": 2.81, "B2GP-PLYP-D3(BJ)": 4.06}], "agreement": {"margin": 0.05, "all methods": {"on_each_member's_sign": {"agree": 5, "disagree": 0}, "on_each_pair's_order": {"agree": 7, "disagree": 2, "too_close_to_tell": 1}}, "PBE0-D3(BJ) against ωB97M-V": {"on_each_member's_sign": {"agree": 5, "disagree": 0}, "on_each_pair's_order": {"agree": 8, "disagree": 0, "too_close_to_tell": 2}, "mean_difference": 0.148, "mean_absolute_difference_as_percent_of_the_mean_size": 12.1, "mean_absolute_difference_in_changes_between_members_as_percent_of_their_mean_size": 18.1}, "r²SCAN-D4 against ωB97M-V": {"on_each_member's_sign": {"agree": 5, "disagree": 0}, "on_each_pair's_order": {"agree": 8, "disagree": 0, "too_close_to_tell": 2}, "mean_difference": 0.396, "mean_absolute_difference_as_percent_of_the_mean_size": 29.3, "mean_absolute_difference_in_changes_between_members_as_percent_of_their_mean_size": 44.8}, "B2GP-PLYP-D3(BJ) against ωB97M-V": {"on_each_member's_sign": {"agree": 5, "disagree": 0}, "on_each_pair's_order": {"agree": 7, "disagree": 2, "too_close_to_tell": 1}, "mean_difference": 0.15, "mean_absolute_difference_as_percent_of_the_mean_size": 52.2, "mean_absolute_difference_in_changes_between_members_as_percent_of_their_mean_size": 160.5}, "CCSD(T) against ωB97M-V": {"on_each_member's_sign": {"agree": 4, "disagree": 0}, "on_each_pair's_order": {"agree": 5, "disagree": 0, "too_close_to_tell": 1}, "mean_difference": 0.268, "mean_absolute_difference_as_percent_of_the_mean_size": 23.6, "mean_absolute_difference_in_changes_between_members_as_percent_of_their_mean_size": 17.4}}}, {"quantity": "the peak of the total cross section for ionisation by electrons, in Å²", "methods_and_checks": ["The binary-encounter-Bethe (BEB) model, on PySCF's Hartree–Fock orbitals with its threshold moved to DFT's ionisation energy, or on G₀W₀'s levels from ωB97X-D3(BJ). Both have core potentials beyond Ne. On 1 measured peak cross section of a transition metal's compound, BEB on Hartree–Fock's levels is off by 0.30 Å² (2.0%), but that is too few to judge."], "members": [{"member": "FeH", "note": "Hartree–Fock settled in another electronic state than DFT's, so the sum on its levels is rougher than usual. In the reference determinant of CCSD(T), FeH is a mixture of spins (⟨S²⟩ is 4.38, against 3.75 for a pure quartet), which makes CCSD(T) and B2GP-PLYP-D3(BJ) less sure.", "BEB on Hartree–Fock's levels": 4.82, "BEB on G₀W₀'s levels": 5.12}, {"member": "FeH(CO)", "note": "In the reference determinant of B2GP-PLYP-D3(BJ), FeH(CO) is a mixture of spins (⟨S²⟩ is 4.07, against 3.75 for a pure quartet), which makes B2GP-PLYP-D3(BJ) less sure.", "BEB on Hartree–Fock's levels": 6.39, "BEB on G₀W₀'s levels": 7.73}, {"member": "FeH(CO)2", "note": "Hartree–Fock's electronic state is only partly like DFT's, so the sum on its levels is rougher than usual. The methods disagree on the spin of FeH(CO)2: the doublet is lower in r²SCAN-D4 and B2GP-PLYP-D3(BJ), by up to 0.33 eV. The relaxed FeH(CO)2 is taken as the quartet in every method. Its own record has more doubts.", "BEB on Hartree–Fock's levels": 8.4, "BEB on G₀W₀'s levels": 10.5}, {"member": "FeH(CO)3", "BEB on Hartree–Fock's levels": 11.2, "BEB on G₀W₀'s levels": 13.7}, {"member": "FeH(CO)4", "BEB on Hartree–Fock's levels": 13.2, "BEB on G₀W₀'s levels": 16.1}], "agreement": {"BEB on G₀W₀'s levels against BEB on Hartree–Fock's levels": {"on_each_member's_sign": {"agree": 5, "disagree": 0}, "on_each_pair's_order": {"agree": 10, "disagree": 0}, "mean_difference": 1.83, "mean_absolute_difference_as_percent_of_the_mean_size": 20.8, "mean_absolute_difference_in_changes_between_members_as_percent_of_their_mean_size": 29.5}}}, {"quantity": "the mean static electronic polarisability, in Å³", "methods_and_checks": ["ωB97M-V without its VV10 term, in PySCF, with all electrons in x2c-TZVPPall and diffuse functions. The polarisability is the electronic part alone, from the dipole in small static fields. The check that follows covers only the members that are marked as within it. On 16 measured polarisabilities (of hydrides, halides, three metallocenes and OsO4), ωB97M-V is off by a mean of 0.31 Å³ (3.6%), which passes the limit of 6% that was set beforehand, as do its trends."], "members": [{"member": "FeH", "note": "In the reference determinant of CCSD(T), FeH is a mixture of spins (⟨S²⟩ is 4.38, against 3.75 for a pure quartet), which makes CCSD(T) and B2GP-PLYP-D3(BJ) less sure.", "ωB97M-V": 8.41}, {"member": "FeH(CO)", "note": "In the reference determinant of B2GP-PLYP-D3(BJ), FeH(CO) is a mixture of spins (⟨S²⟩ is 4.07, against 3.75 for a pure quartet), which makes B2GP-PLYP-D3(BJ) less sure.", "ωB97M-V": 7.86}, {"member": "FeH(CO)2", "note": "The methods disagree on the spin of FeH(CO)2: the doublet is lower in r²SCAN-D4 and B2GP-PLYP-D3(BJ), by up to 0.33 eV. The relaxed FeH(CO)2 is taken as the quartet in every method. In the reference determinant of B2GP-PLYP-D3(BJ), FeH(CO)2 is a mixture of spins (⟨S²⟩ is 4.09, against 3.75 for a pure quartet), which makes B2GP-PLYP-D3(BJ) less sure.", "ωB97M-V": 10.6}, {"member": "FeH(CO)3", "ωB97M-V": 11.6}, {"member": "FeH(CO)4", "ωB97M-V": 13.5}]}]}